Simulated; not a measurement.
{"formula": "FrAsS3", "space_group": "Immm", "property": "refractive index and optical absorption", "method": {"name": "r²SCAN+rVV10 by independent particles, moved to HSE06's gap, without excitons, local fields, phonons or spin–orbit coupling", "program": "dft", "known_error": "In our tests on 54 crystals with direct gaps over 1.2 eV, it missed the refractive index measured below the gap by 3% on average, while Abbe numbers were about a quarter too high, and absorption near the edge was often only half the measured."}, "notes": ["Local fields, which are strong in a molecule or a molecular ion, would lower the index most along its bonds, and can halve the birefringence.", "The onsets share the error of HSE06's gap. In our tests on 150 semiconductors to which it gave 1 to 4 eV, HSE06 missed the measured gap by 0.3 eV on average, and was up to about 1 eV too narrow in ionic ones.", "Coordinates of k are in the reciprocal axes of the conventional cell.", "The remaining notes are on the crystal's structure and ground state.", "Nearly all the compounds of Fr from which the hull is built are copies of like elements' compounds, so a missing competing phase is likelier than usual.", "The gap in r²SCAN+rVV10 is typically 20 to 30% too narrow, by our tests."], "values": {"refractive_index_at_long_wavelengths": 2.11, "electronic_permittivity": 4.44, "refractive_index_at_589_nm": 2.23, "refractive_index_at_589_nm_by_polarisation": {"along a": 2.3, "along b": 2.07, "along c": 2.3}, "birefringence_at_long_wavelengths": 0.198, "birefringence_at_589_nm": 0.232, "abbe_number": null, "onset_of_direct_absorption_at_1_per_μm_eV": 2.76, "onset_above_band_gap_eV": 0.28, "onset_of_direct_absorption_at_10_per_μm_eV": 3.13, "direct_absorption_at_589_nm_per_μm": 0, "efficiency_of_an_ideal_solar_cell_0.5_μm_thick_by_direct_absorption_percent": 7.7}, "structure": {"cell": {"a": 7.317, "b": 8.806, "c": 9.851}, "sites": [["Fr", "4g", 0, 0.2641, 0], ["As", "4i", 0, 0, 0.34], ["S", "4h", 0, 0.1878, 0.5], ["S", "8m", 0.247, 0, 0.2321]], "relaxed_in": "r²SCAN+rVV10", "starting_structure": "a guess, made by putting other elements into another crystal's structure, with its cell estimated from like compounds, by learned potentials and a fit to DFT's volumes"}, "ground_state": {"method": "r²SCAN+rVV10", "program": "dft", "energy_above_hull_meV_per_atom": 32, "magnetic_order": "none"}, "notes_on_the_results": {"notes": ["Every transition is moved up by 0.81 eV, which makes the least direct gap 2.48 eV, as in HSE06. That is also its band gap, to within 0.02 eV.", "The transition across r²SCAN+rVV10's least direct gap, at a point near k = (0, 0, 0.12), is forbidden or nearly so: its Kane energy 2|p|²/m is under 0.01 eV. The first transition at that point whose mean Kane energy is 1 eV or more lies 1.40 eV higher.", "Some polarisation reaches 1 per μm at 2.70 eV, and at 2.91 eV all of them do, a spread of 0.21 eV. By axis, it is first reached at 2.70 eV along a, 2.84 eV along b and 2.91 eV along c.", "Up to 9 eV, the mean ε₂, smoothed by 0.1 eV, has peaks of 3.8 at 4.7 eV, 3.8 at 6.2 eV, 6.6 at 7.6 eV and 6.9 at 8.1 eV.", "The mean index rises by 0.1328 from 656 to 486 nm, for an Abbe number of 9.2, which doesn't count, since the crystal absorbs at or near those wavelengths.", "Sunlight (AM1.5G) offers 6.5 mA/cm² above the band gap of 2.47 eV, of which a film 500 nm thick on a mirror, with no reflection at its front, absorbs 3.9. With only the radiative loss of a perfect absorber with that gap, a film's efficiency would be 7.7%."]}, "run_times": {"this_property": ["HSE06 single point with band energies (10 atoms, 45 k-points, bands at 7 k-points): 25 s on 16 vCPUs (Intel Xeon).", "r²SCAN+rVV10 single point with independent-particle optics, 2 runs (10 atoms, 72 k-points): 71 s (1 k-point for the optics, 20 empty bands) and 11 min (56 empty bands, k·p interpolation between the k-points) on 4 vCPUs (Intel Xeon).", "Together these used 57 vCPU-minutes."]}}